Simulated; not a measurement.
{"formula": "Na2Mn2SnS6", "space_group": "C2/m", "property": "relaxed structure and formation energy", "method": {"name": "r²SCAN", "program": "dft", "known_error": "On compounds other than oxides and halides in our tests, it missed measured formation enthalpies by 0.06 eV per atom and volumes by 1.6% on average. Its competing phases and elements may have used any of our builds. Put on one zero, their energies agreed within 0.13 meV per atom in nine of ten, but about one magnetic run in fifty ended in another state."}, "notes": ["A learned potential took the relaxation's first steps, and DFT finished it. No distortion of lower symmetry was looked for, except any that an order of spins or orbitals brings, so the crystal may be unstable against one.", "The values with spin–orbit coupling rest on a further run, with no atom moved and the spins started along c. All the others leave it out.", "The hull is built from a list of measured and predicted phases of these elements, in the same method. Most of those were relaxed by a learned potential and then loosely by DFT, which in a few left the potential's cell as it was.", "In our tests the cohesive energies of 22 transition metals missed by 0.4 eV per atom on average, and a compound carries its elements' errors in proportion.", "A label such as S1 counts that element's sites, in the structure's order.", "Our list of phases has no other structure of this formula, so none was compared.", "Its gap is called direct or indirect in the zone of the magnetic cell, which is twice as large as the crystal's primitive cell and folds its bands.", "r²SCAN can choose the wrong magnetic order, or give one to a crystal that really has none."], "caution": "Some of these results are doubtful; see the notes after them.", "structure": {"cell": {"a": 6.578, "b": 10.52, "c": 7.125, "beta": 108.86}, "sites": [["Na", "4g", 0, 0.1719, 0], ["Mn", "4h", 0, 0.3347, 0.5], ["Sn", "2c", 0, 0, 0.5], ["S", "4i", 0.2828, 0, 0.3049], ["S", "8j", 0.2127, 0.1767, 0.7089]], "relaxed_in": "r²SCAN", "before_relaxation": {"source": "a calculated one from the Alexandria database", "space_group": "C2/m", "cell": {"a": 6.305, "b": 10.838, "c": 7.056, "beta": 107.02}, "sites": [["Na", "4g", 0, 0.164, 0], ["Mn", "4h", 0, 0.3341, 0.5], ["Sn", "2c", 0, 0, 0.5], ["S", "4i", 0.295, 0, 0.3025], ["S", "8j", 0.232, 0.1816, 0.6994]]}}, "values": {"formation_energy_eV_per_atom": -0.968, "energy_above_hull_meV_per_atom": 12, "cohesive_energy_eV_per_atom": 3.66, "band_gap_eV": 1.05, "gap_is_direct": false, "least_direct_gap_eV": 1.08, "density_g_per_cm3": 3.32, "volume_Å3_per_atom": 21.21, "magnetic_order": "antiferromagnetic", "kind_of_order_is_decided_in_this_method": true, "net_moment_μB_per_formula_unit": 0.0, "formation_energy_with_spin_orbit_eV_per_atom": -0.966, "band_gap_with_spin_orbit_eV": 1.05, "dimensions_of_bonding": 3, "is_polar": false, "nearest_neighbours_Å": {"Mn–S": 2.36, "Sn–S": 2.51, "Na–S": 2.81}, "neighbours": {"Na": "6 S (2 at 2.81, 2 at 2.85 and 2 at 2.97 Å) [NaS₆ octahedron, angles 72 to 111°]", "Mn": "6 S (2 at 2.36, 2 at 2.39 and 2 at 2.76 Å) [MnS₆ octahedron, uneven bonds, angles 87 to 96°]", "Sn": "6 S (4 at 2.51 and 2 at 2.66 Å) [SnS₆ octahedron, angles 84 to 96°]", "S1": "2 Mn at 2.39 Å (93° apart), 1 Sn at 2.66 Å and 2 Na at 2.97 Å", "S2": "2 Mn at 2.36 and 2.76 Å, 1 Sn at 2.51 Å and 2 Na at 2.81 and 2.85 Å"}, "shortest_distances_of_other_pairs_Å": {"Mn–Mn": 3.48, "Mn–Sn": 3.52, "Na–Na": 3.62, "Na–Mn": 3.95, "Na–Sn": 4.0}, "lowest_mixture_of_other_formulas": [{"formula": "Na2SnS3", "space_group": "C2/c", "share_of_atoms": 0.545, "formation_energy_eV_per_atom": -1.033, "structure_is_by_analogy": true}, {"formula": "MnS2", "space_group": "P-3m1", "share_of_atoms": 0.273, "formation_energy_eV_per_atom": -0.782, "structure_is_by_analogy": true}, {"formula": "MnS", "space_group": "F-43m", "share_of_atoms": 0.182, "formation_energy_eV_per_atom": -1.12, "structure_is_from": "the Materials Project"}], "energy_above_that_mixture_meV_per_atom": 12}, "notes_on_the_results": {"notes": ["Through its 6 S, Na shares edges with 3 Na, 4 Mn and 2 Sn, and corners with 4 Mn and 2 Sn. Through its 6 S, Mn shares edges with 4 Na, 3 Mn and 3 Sn, and corners with 4 Na. Through its 6 S, Sn shares edges with 4 Na and 6 Mn, and corners with 4 Na.", "The formation energy is relative to bcc Na, antiferromagnetic δ-Mn (lower in r²SCAN than its usual form), grey Sn and orthorhombic S₈.", "The MnS in the mixture lies 45 meV per atom below its usual form, which is in space group Fm-3m (COD 9008675).", "Without a U, the gap in r²SCAN of a compound with moments on an open d shell can be several times too narrow."]}, "run_times": {"relaxation_and_ground_state": ["The learned potential PET-OMat, first guess at the structure, which DFT may not use (11 atoms): 8 s on 4 vCPUs (AMD EPYC).", "r²SCAN single point, 7 runs (11 atoms, spin-polarised): from 8 s (45 k-points) to 33 s (100 k-points, light settings) on 4 vCPUs, summing to 2.4 min.", "r²SCAN single point, 13 runs (spin-polarised): from 9 s (22 atoms, 50 k-points, light settings) to 21 s (22 atoms, 48 k-points, light settings) on 16 vCPUs (Intel Xeon), summing to 3.0 min.", "r²SCAN relaxation, 3 runs (spin-polarised): from 4 s (11 atoms, 100 k-points, 2 steps) to 36 s (11 atoms, 180 k-points, 12 steps) on 16 vCPUs, summing to 65 s.", "r²SCAN single point with band energies, 4 runs (22 atoms, spin-polarised): from 14 s (12 k-points, bands at 14 k-points) to 56 s (108 k-points, bands at 82 k-points) on 16 vCPUs (Intel Xeon), summing to 2.2 min.", "r²SCAN+SOC single point with band energies (22 atoms, 12 k-points, bands at 14 k-points): 42 s on 16 vCPUs (Intel Xeon).", "Together these used 2.0 vCPU-hours."]}}